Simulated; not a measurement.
{"formula": "Ca(O2)2", "space_group": "P2/m", "property": "Bader charges", "method": {"name": "r²SCAN+rVV10, with Bader's analysis of the density", "program": "our DFT code", "known_error": "In our tests on over 100 crystals, our DFT code's and VASP's mean charges of an element differed by 0.01 e in the median, and by about 0.3 e at most, in perchlorates, where our DFT code's match a calculation with all the electrons."}, "notes": ["Sites are numbered by element in the order of the structure's list, and are given only where an element's atoms differ by 0.05 e or more.", "A Bader charge is not an oxidation state: in a salt it's usually smaller, and in an alloy it also counts how the atoms share the space.", "Our own script averages the atoms' charges, and gives any maximum of the density on a bond between two like atoms of a non-metal or metalloid to those atoms.", "The remaining notes are on the crystal's structure and ground state.", "Where the moments lie on non-metals, the gap in r²SCAN+rVV10 can be far narrower than a hybrid functional's.", "r²SCAN+rVV10 can choose the wrong magnetic order, or give one to a crystal that really has none."], "caution": "The crystal's structure or ground state is in some doubt; see the notes after the results.", "structure": {"cell": {"a": 3.239, "b": 3.191, "c": 6.484, "beta": 97.14}, "sites": [["Ca", "1a", 0, 0, 0], ["O", "2m", 0.1049, 0, 0.4293], ["O", "2n", 0.4713, 0.5, 0.8828]], "relaxed_in": "r²SCAN+rVV10", "starting_structure": "a calculated one from the Alexandria database"}, "values": {"mean_charges_e": {"Ca": 1.59, "O": -0.4}, "charges_of_unlike_sites_e": {"O1": -0.02, "O2": -0.77}, "mean_basin_volumes_Å3": {"Ca": 11.2, "O": 13.8}}, "ground_state": {"method": "r²SCAN+rVV10", "program": "our DFT code", "energy_above_hull_meV_per_atom": 87, "magnetic_order": "antiferromagnetic"}, "notes_on_the_results": {"notes": ["The remaining notes are on the crystal's structure and ground state.", "The crystal's strongest bonds, judged by their lengths, formed layers before its relaxation, and now form a three-dimensional network."]}, "run_times": {"this_property": ["Our DFT code, r²SCAN+rVV10 single point with Bader charges (10 atoms, 300 k-points, spin-polarised): 11 s on 16 vCPUs (AMD EPYC)."]}}